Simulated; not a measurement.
{"formula": "Cu3Sb", "space_group": "Pmmn", "property": "surface energy and work function", "of": {"face": "(0 1 1)", "termination": "Sb, with Cu at 0.22 Å beneath it as cut"}, "method": {"name": "r²SCAN on a slab", "program": "dft", "known_error": "In our r²SCAN tests, work functions were 0.2 eV too low on average and up to 0.7 (37 faces of 16 crystals), and five elements' mean surface energies within 21% of measurement; compounds' are untested."}, "notes": ["The surface stress is rough: in our test on one face of a metal, it went from 0.8 to 1.9 N/m with the mesh and the thickness.", "The slab is bare and stoichiometric. A learned potential (PET-OMat) chose its cut and starting positions, from which r²SCAN relaxed it. A reconstruction may have been missed, and no other thickness was tried.", "The values leave out spin–orbit coupling.", "The remaining notes are on the crystal's structure and ground state.", "A real form can lie above another if it is made at high pressure or temperature. DFT can also misrank two forms, as r²SCAN puts rutile above anatase, and hcp Co above bcc."], "caution": "The crystal's structure or ground state is in some doubt; see the notes after the results.", "structure": {"origin_choice": 2, "cell": {"a": 4.243, "b": 5.447, "c": 5.054}, "sites": [["Cu", "2a", 0.25, 0.25, 0.2171], ["Cu", "4e", 0.25, 0.504, 0.6452], ["Sb", "2b", 0.25, 0.75, 0.1594]], "relaxed_in": "r²SCAN", "starting_structure": "a calculated one from the Materials Project", "slab": {"atoms": 24, "thickness_A": 11.1, "surface_cell": {"a": 4.24, "b": 7.43, "gamma": 90.0}}}, "values": {"surface_energy_J_per_m2": 0.73, "work_function_eV": 4.77, "tensile_surface_stress_averaged_over_directions_N_per_m": 2.7, "outer_atoms_move_out_from_slab_middle_A": {"Sb": 0.09}}, "ground_state": {"method": "r²SCAN", "program": "dft", "energy_above_hull_meV_per_atom": 101, "magnetic_order": "none"}, "notes_on_the_results": {"notes": ["The cut breaks 31.7 Cu–Sb (2.72 to 2.80 Å) and 19.0 Cu–Cu (2.57 to 2.77 Å) bonds per nm², besides 6.3 Cu–Cu (3.20 Å) contacts, for the two new faces together.", "Another cut of this face gives 0.57 J/m².", "The remaining notes are on the crystal's structure and ground state.", "Another structure of this formula, one built by analogy with a form of Cu₃As, in space group I-43d, lies 11 meV per atom below the crystal."]}, "run_times": {"this_property": ["The learned potential PET-OMat, first guess at the structure, which DFT may not use (8 atoms): 12 s on 4 vCPUs (Intel Xeon).", "The learned potential PET-OMat, screening and relaxations of candidate slabs, 3 runs (at most 112 atoms): from 69 s (1 face) to 2.8 min (12 faces) on 16 vCPUs, summing to 5.3 min.", "r²SCAN relaxation in a fixed cell (24 atoms, 63 k-points, cell with vacuum, 4 steps): 55 s on 4 vCPUs (AMD EPYC 9R45).", "r²SCAN single point (24 atoms, 130 k-points, cell with vacuum): 24 s on 16 vCPUs (AMD EPYC).", "r²SCAN single point, 2 runs (8 atoms): 35 s (1,716 k-points) and 39 s (1,690 k-points) on 4 vCPUs.", "r²SCAN relaxation in a fixed cell (24 atoms, 72 k-points, cell with vacuum, 5 steps): 4.8 min on 4 vCPUs (Intel Xeon Platinum 8488C).", "r²SCAN relaxation in a fixed cell, 2 runs (24 atoms, 45 k-points, cell with vacuum): 29 s (5 steps) and 36 s (4 steps) on 16 vCPUs.", "r²SCAN single point (24 atoms, 143 k-points, cell with vacuum): 5.8 min on 4 vCPUs (Intel Xeon Platinum 8124M).", "r²SCAN single point, 3 runs: from 30 s (8 atoms, 1,872 k-points) to 50 s (24 atoms, 104 k-points, cell with vacuum) on 16 vCPUs, summing to 1.9 min.", "Together these used 3.2 vCPU-hours.", "These runs were for 4 cuts of its faces together."]}}